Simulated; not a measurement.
{"series": "Ions by the loss of Me from GeMe₃₋ₙ(OH)ₙ, in the gas", "what_changes": "the number of Me ligands that OH replaces, n", "about": "These values are gathered from the members' own records, and the series may have further members that aren't given here. A pair of members is compared in the methods that have both. The methods disagree on it if two put it in opposite orders, each by more than any stated margin, and it's otherwise too close to tell if one is within that margin. Signs are counted likewise. A percentage is null where the mean size is within the margin. Agreement between methods doesn't show that they're right.", "quantities": [{"quantity": "the threshold at 0 K of dissociative attachment, with the electron on what is lost, in eV", "methods_and_checks": ["A threshold is the least energy that an electron has to bring for the parts at rest, with no barrier or resonance calculated, and a negative one means that the step gives out energy. Single points in PySCF, in a triple-zeta basis with diffuse functions (quadruple zeta for CCSD(T)), on ωB97X-D3(BJ) structures, with a shared spin–orbit shift and, unless the value is vertical, zero-point energy. A member may never have been made. Each ion has the lowest form that any start reached. Other isomers weren't searched for, and may lie lower. Thresholds of attachment aren't checked against measurements."], "members": [{"member": "e⁻ + GeMe3 → GeMe2 + CH3⁻", "note": "GeMe2 keeps 1 imaginary mode, of up to 65i cm⁻¹, which pushing the atoms that way didn't remove.", "ωB97M-V": 1.95, "PBE0-D3(BJ)": 2.2, "r²SCAN-D4": 2.19, "B2GP-PLYP-D3(BJ)": 2.1, "CCSD(T)": 2.0}, {"member": "e⁻ + GeMe(OH)2 → Ge(OH)2 + CH3⁻", "ωB97M-V": 0.88, "PBE0-D3(BJ)": 1.14, "r²SCAN-D4": 1.11, "B2GP-PLYP-D3(BJ)": 1.01, "CCSD(T)": 0.91}], "agreement": {"margin": 0.05, "all methods": {"on_each_member's_sign": {"agree": 2, "disagree": 0}, "on_each_pair's_order": {"agree": 1, "disagree": 0}}, "PBE0-D3(BJ) against ωB97M-V": {"on_each_member's_sign": {"agree": 2, "disagree": 0}, "on_each_pair's_order": {"agree": 1, "disagree": 0}, "mean_difference": 0.255, "mean_absolute_difference_as_percent_of_the_mean_size": 18.0, "mean_absolute_difference_in_changes_between_members_as_percent_of_their_mean_size": 0.9}, "r²SCAN-D4 against ωB97M-V": {"on_each_member's_sign": {"agree": 2, "disagree": 0}, "on_each_pair's_order": {"agree": 1, "disagree": 0}, "mean_difference": 0.235, "mean_absolute_difference_as_percent_of_the_mean_size": 16.6, "mean_absolute_difference_in_changes_between_members_as_percent_of_their_mean_size": 0.9}, "B2GP-PLYP-D3(BJ) against ωB97M-V": {"on_each_member's_sign": {"agree": 2, "disagree": 0}, "on_each_pair's_order": {"agree": 1, "disagree": 0}, "mean_difference": 0.14, "mean_absolute_difference_as_percent_of_the_mean_size": 9.9, "mean_absolute_difference_in_changes_between_members_as_percent_of_their_mean_size": 1.9}, "CCSD(T) against ωB97M-V": {"on_each_member's_sign": {"agree": 2, "disagree": 0}, "on_each_pair's_order": {"agree": 1, "disagree": 0}, "mean_difference": 0.04, "mean_absolute_difference_as_percent_of_the_mean_size": 2.8, "mean_absolute_difference_in_changes_between_members_as_percent_of_their_mean_size": 1.9}}}, {"quantity": "the threshold at 0 K of dissociative ionisation, in eV", "methods_and_checks": ["A threshold is the least energy that an electron has to bring for the parts at rest, with no barrier or resonance calculated, and a negative one means that the step gives out energy. Single points in PySCF, in a triple-zeta basis with diffuse functions (quadruple zeta for CCSD(T)), on ωB97X-D3(BJ) structures, with a shared spin–orbit shift and, unless the value is vertical, zero-point energy. A member may never have been made. Each ion has the lowest form that any start reached. Other isomers weren't searched for, and may lie lower. The check that follows covers only the members that are marked as within it. On 16 measured thresholds of dissociative ionisation (of halomethanes, three hydrides and three carbonyls), ωB97M-V is off by a mean of 0.25 eV (2.1%), which passes the limit of 3% that was set beforehand, as do its trends."], "members": [{"member": "e⁻ + GeMe3 → GeMe2⁺ + CH3 + 2 e⁻", "ωB97M-V": 9.85, "PBE0-D3(BJ)": 9.86, "r²SCAN-D4": 9.78, "B2GP-PLYP-D3(BJ)": 9.85, "CCSD(T)": 10.01}, {"member": "e⁻ + GeMe(OH)2 → Ge(OH)2⁺ + CH3 + 2 e⁻", "ωB97M-V": 10.65, "PBE0-D3(BJ)": 10.64, "r²SCAN-D4": 10.5, "B2GP-PLYP-D3(BJ)": 10.64, "CCSD(T)": 10.75}], "agreement": {"margin": 0.05, "all methods": {"on_each_member's_sign": {"agree": 2, "disagree": 0}, "on_each_pair's_order": {"agree": 1, "disagree": 0}}, "PBE0-D3(BJ) against ωB97M-V": {"on_each_member's_sign": {"agree": 2, "disagree": 0}, "on_each_pair's_order": {"agree": 1, "disagree": 0}, "mean_difference": 0.0, "mean_absolute_difference_as_percent_of_the_mean_size": 0.1, "mean_absolute_difference_in_changes_between_members_as_percent_of_their_mean_size": 2.5}, "r²SCAN-D4 against ωB97M-V": {"on_each_member's_sign": {"agree": 2, "disagree": 0}, "on_each_pair's_order": {"agree": 1, "disagree": 0}, "mean_difference": -0.11, "mean_absolute_difference_as_percent_of_the_mean_size": 1.1, "mean_absolute_difference_in_changes_between_members_as_percent_of_their_mean_size": 10.0}, "B2GP-PLYP-D3(BJ) against ωB97M-V": {"on_each_member's_sign": {"agree": 2, "disagree": 0}, "on_each_pair's_order": {"agree": 1, "disagree": 0}, "mean_difference": -0.005, "mean_absolute_difference_as_percent_of_the_mean_size": 0.0, "mean_absolute_difference_in_changes_between_members_as_percent_of_their_mean_size": 1.2}, "CCSD(T) against ωB97M-V": {"on_each_member's_sign": {"agree": 2, "disagree": 0}, "on_each_pair's_order": {"agree": 1, "disagree": 0}, "mean_difference": 0.13, "mean_absolute_difference_as_percent_of_the_mean_size": 1.3, "mean_absolute_difference_in_changes_between_members_as_percent_of_their_mean_size": 7.5}}}, {"quantity": "the threshold at 0 K of dissociative attachment, with the electron on what remains, in eV", "methods_and_checks": ["A threshold is the least energy that an electron has to bring for the parts at rest, with no barrier or resonance calculated, and a negative one means that the step gives out energy. Single points in PySCF, in a triple-zeta basis with diffuse functions (quadruple zeta for CCSD(T)), on ωB97X-D3(BJ) structures, with a shared spin–orbit shift and, unless the value is vertical, zero-point energy. A member may never have been made. Each ion has the lowest form that any start reached. Other isomers weren't searched for, and may lie lower. Thresholds of attachment aren't checked against measurements."], "members": [{"member": "e⁻ + GeMe3 → GeMe2⁻ + CH3", "ωB97M-V": 1.54, "PBE0-D3(BJ)": 1.55, "r²SCAN-D4": 1.37, "B2GP-PLYP-D3(BJ)": 1.55, "CCSD(T)": 1.52}, {"member": "e⁻ + GeMe(OH)2 → Ge(OH)2⁻ + CH3", "ωB97M-V": 0.9, "PBE0-D3(BJ)": 0.92, "r²SCAN-D4": 0.8, "B2GP-PLYP-D3(BJ)": 0.92, "CCSD(T)": 0.91}], "agreement": {"margin": 0.05, "all methods": {"on_each_member's_sign": {"agree": 2, "disagree": 0}, "on_each_pair's_order": {"agree": 1, "disagree": 0}}, "PBE0-D3(BJ) against ωB97M-V": {"on_each_member's_sign": {"agree": 2, "disagree": 0}, "on_each_pair's_order": {"agree": 1, "disagree": 0}, "mean_difference": 0.015, "mean_absolute_difference_as_percent_of_the_mean_size": 1.2, "mean_absolute_difference_in_changes_between_members_as_percent_of_their_mean_size": 1.6}, "r²SCAN-D4 against ωB97M-V": {"on_each_member's_sign": {"agree": 2, "disagree": 0}, "on_each_pair's_order": {"agree": 1, "disagree": 0}, "mean_difference": -0.135, "mean_absolute_difference_as_percent_of_the_mean_size": 11.1, "mean_absolute_difference_in_changes_between_members_as_percent_of_their_mean_size": 10.9}, "B2GP-PLYP-D3(BJ) against ωB97M-V": {"on_each_member's_sign": {"agree": 2, "disagree": 0}, "on_each_pair's_order": {"agree": 1, "disagree": 0}, "mean_difference": 0.015, "mean_absolute_difference_as_percent_of_the_mean_size": 1.2, "mean_absolute_difference_in_changes_between_members_as_percent_of_their_mean_size": 1.6}, "CCSD(T) against ωB97M-V": {"on_each_member's_sign": {"agree": 2, "disagree": 0}, "on_each_pair's_order": {"agree": 1, "disagree": 0}, "mean_difference": -0.005, "mean_absolute_difference_as_percent_of_the_mean_size": 1.2, "mean_absolute_difference_in_changes_between_members_as_percent_of_their_mean_size": 4.7}}}]}